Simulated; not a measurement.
{"fragment": "MoO2Br2", "formula": "MoO2Br2", "covered_by": "CH3*, 8 in the cell, or 7.1 a nm²", "face": "Mo(110)", "about": "Part of a network of reactions for the thermal atomic layer deposition of Mo on itself. The slab was cut from the crystal at rev-vdW-DF2's lattice (a = 3.149 Å), and is 6.7 Å thick, with its lowest 50% of atoms held. In rev-vdW-DF2's tests of this slab with Cl, CO and an adatom, a finer k-mesh than the energies' moved an energy of adsorption by up to 0.03 eV (1.5%), a wider cell (where the site was the same) by 0.02 eV (0.8%), and more held layers by 0.02 eV (0.9%), where the percentages are of those energies' mean size. ", "method": "Plane-wave PAW DFT in our DFT code. rev-vdW-DF2 made the structures and vibrations, from starts that learned potentials proposed, and r²SCAN+rVV10, optB88-vdW and RPBE are single points on those structures. optB88-vdW is close kin to rev-vdW-DF2, so their agreement shows little. RPBE has no dispersion, so it binds large fragments too weakly, to the slab and to each other. A star marks what is adsorbed. Energies are electronic, with no zero-point energy unless they say so. PET-MAD ran with D3 dispersion. The slab is Mo64, with its lowest 32 atoms held, in a cell of 1.12 nm² by 27.5 Å, with a dipole correction. Its k-mesh is 2×2 shifted for structures and 3×3 for energies, which are extrapolated from a Gaussian smearing of 0.2 eV. Each energy had a search for lower electronic states. rev-vdW-DF2's also tested for a magnet, and the other methods have spin only where it found one. In a bond or a structure the slab's atoms are marked (s) and the layer's (l), and z is from the slab's highest atom under the layer alone. Atoms count as bonded within 1.22 times the sum of their covalent radii plus 0.1 Å, and hollows of different stacking aren't told apart. Wavenumbers are with the slab held still, so by the reduced mass the stretch of a bond to one of its atoms is too low, by up to about half where that atom is much the lighter. The layer is held still too, so the stretch of a heavy atom's bond to one of its light atoms can be several times too low. The layer's copies are spectators, and whatever the equation names is added to them. Every structure has that same count, which stay whole on the slab but are arranged anew, and its energy is taken against the layer alone, as its own search arranged it, which needn't be the lowest way. What is added can squeeze the spectators into the rest of a small cell, which can cost more than on a wide face at this coverage. Only a metal atom that is added, bare or in a complex, may bond to spectators, and not if one of its ligands is their like. Any other bond to one counts as another species, and so as another step. Whether such a layer would form, or last at a process's temperature, isn't tested here.", "the_layer_alone_in_rev-vdW-DF2": {"copies_by_their_bonds": {"C to 2 Mo; H to 1 Mo": 3, "C to 3 Mo": 3, "C to 2 Mo": 2}}, "known_errors": ["Against 9 binding energies of H, O and small molecules on Ru, Rh and Ir, derived from measurements, the mean absolute error was 0.33 eV (29% of the mean size) in rev-vdW-DF2, 0.49 (43%) in r²SCAN+rVV10, 0.33 (29%) in optB88-vdW and 0.29 (25%) in RPBE. In rev-vdW-DF2, all of them were too strong. RPBE's error is mostly that of NH₃ and two alkanes, which it binds too weakly or not at all. In rev-vdW-DF2, 7 differences between them of over 0.2 eV (0.61 on average) were 25% off, and 100% had the right sign. So rev-vdW-DF2 missed our pass mark (0.2 eV and 25%, with differences under 50% off and 85% right in sign). Trends between faces are barely tested. No measured case had a halogen, a precursor or a large ligand, or was on Mo or a compound.", "In all 26 whole reactions that were checked against tabulated enthalpies (of metal halides, carbonyls and RuO₄), all four methods put the way from the gaseous precursor to the film too far uphill, by a mean 1.6 to 1.9 eV a molecule (47% to 57% of the mean size). Their spread doesn't show this error, and how it's shared among the steps is unknown.", "That check is of clean faces. Among spectators only two values were checked, water's binding among O on Ru and CO's barrier to burning among O on Rh (with 0.44 of a layer, against the measured 0.5), and the mean absolute error was 0.18 eV (20% of the mean size) in rev-vdW-DF2, 0.33 (37%) in r²SCAN+rVV10, 0.18 (21%) in optB88-vdW and 0.27 (30%) in RPBE. These are too few for a pass.", "A lower arrangement may exist. A fragment that is no step's reactant has seldom had such a start.", "Of 161 random states and tops on covered faces, a search twice as long from another seed found one lower by over 0.1 eV for 29 (18%), by 1.12 eV at most, and only a higher one for 25. It found one for 1 of the 2 that had none.", "In 14 random cases with no spin in the narrower cells, VASP's r²SCAN+rVV10 gave the saddles' heights over their two ends within 0.008 eV of this program's on average (1.0% of their mean size), and 0.04 eV at worst."], "search": "The learned potential PET-MAD relaxed 56 starts, and then 48 changes to the lowest. The starts brought the free molecule down onto the layer or into a hole in it, or took its poses from the clean face, so a lower form may lie behind a barrier. Some were set aside, as a spectator rose out of contact with the slab (5 starts). Another learned potential relaxed the lowest again. DFT relaxed 6 of the proposed structures.", "reaction": "MoO2Br2(g) → MoO2Br2*", "its_energy_eV": {"covered": {"rev-vdW-DF2": -3.08, "r²SCAN+rVV10": -3.74, "optB88-vdW": -3.05, "RPBE": -0.48, "range": "3.26 eV, 126% of their mean size (0.69 eV without RPBE)", "signs": "agree"}, "clean": {"rev-vdW-DF2": -5.44, "r²SCAN+rVV10": -6.05, "optB88-vdW": -5.37, "RPBE": -3.3}}, "rise_from_the_clean_face_eV": {"rev-vdW-DF2": 2.36, "r²SCAN+rVV10": 2.31, "optB88-vdW": 2.33, "RPBE": 2.82, "range": "0.51 eV, 21% of their mean size (0.05 eV without RPBE)", "signs": "agree"}, "entrance": "PET-MAD pressed the molecule through the layer onto the slab and lifted it off in several ways, and DFT relaxed only the highest point of the lowest one or two, with the height of its centre held and springs that keep its bonds from stretching far, which can raise it. A point whose layer then moved by over 0.8 Å is passed over, so the easiest way in may be lower. It lay 4.9 Å from the slab, and at -0.51 eV against the free molecule in rev-vdW-DF2. So no clear barrier over the gas was seen, but the potential may hide one further in.", "in_rev-vdW-DF2": {"bonded": "Mo to 3 Mo; Br to 1 Mo; O to 3 Mo (×2); Mo to a spectator's C", "bonded_on_the_clean_face": "Mo to 4 Mo; Br to 3 Mo; Br to 2 Mo; O to 2 Mo; O to 3 Mo", "bonds_to_the_slab_Å": {"Mo1–Mo(s)": [2.4, 2.7, 2.83], "Br3–Mo(s)": [2.71], "O4–Mo(s)": [2.06, 2.13, 2.15], "O5–Mo(s)": [2.04, 2.09, 2.1]}, "own_bonds_Å": {"Mo1–Br2": 2.55, "Mo1–Br3": 2.52, "Mo1–O4": 2.31, "Mo1–O5": 2.48}, "bader_charge_e": -2.14, "bader_charges_e": {"Mo1": 1.09, "Br2": -0.54, "Br3": -0.49, "O4": -1.11, "O5": -1.09}, "work_function_eV": {"the_layer_alone": 3.7, "with_it": 4.74}, "wavenumbers_cm-1": "44 60 71 100 118 143 238 240 266 368 376 394 425 461 467", "to_the_nearest_spectators_Å": ["Mo1–C(l) 2.10", "O4–H(l) 2.03", "O4–H(l) 2.58"], "structure_Å": "Mo1 0.00 0.00 1.93; Br2 -1.10 0.70 4.12; Br3 2.31 0.75 2.64; O4 -2.15 -0.30 1.17; O5 -0.43 2.28 1.04; Mo(s) 0.13 -1.87 0.00; Mo(s) -0.85 0.66 -0.21; Mo(s) 1.90 0.72 -0.03; Mo(s) -2.58 -1.85 -0.11; Mo(s) -3.65 0.76 0.05; Mo(s) -1.80 3.23 -0.13; Mo(s) 0.99 3.37 -0.07; C(l) 0.15 -2.02 2.50; H(l) -2.81 1.39 2.10; H(l) -3.09 -2.54 2.05"}, "doubts": ["Some of these results are doubtful; see the notes after them."], "notes_on_the_results": {"doubts": ["On PET-MAD 97 of 112 starts of MoO2Br2* on the clean face broke up, so it may split as it lands. Its state is only the lowest that stayed whole."]}, "run_times": ["a search for a fragment's layers with the learned potential PET-MAD (128 atoms): 2,259 s on 16 vCPUs (AMD EPYC).", "anneals by molecular dynamics, and relaxations with a learned potential, and not DFT (96 atoms): 105 s on one shared H100.", "relaxations with a learned potential, and not DFT, 2 runs (96 to 101 atoms): 1 to 2 s each on one shared H100.", "rev-vdW-DF2 relaxation of a slab in our DFT code, 11 runs (96 to 101 atoms): 73 to 686 s each on 16 vCPUs (AMD EPYC, Intel Xeon).", "rev-vdW-DF2 single point on a slab in our DFT code, with a search for lower electronic states, 4 runs (96 to 101 atoms): 129 to 773 s each on 16 vCPUs (AMD EPYC, Intel Xeon).", "a search for a fragment's poses with the learned potential PET-MAD (69 atoms): 492 s on 16 vCPUs (AMD EPYC).", "a search for a fragment's poses among spectators with the learned potential PET-MAD (101 atoms): 1,391 s on 16 vCPUs (Intel Xeon).", "r²SCAN+rVV10 single point on a slab in our DFT code, with a search for lower electronic states, 2 runs (96 to 101 atoms): 290 to 362 s each on 16 vCPUs (Intel Xeon).", "optB88-vdW single point on a slab in our DFT code, with a search for lower electronic states, 2 runs (96 to 101 atoms): 65 to 134 s each on 16 vCPUs (AMD EPYC, Intel Xeon).", "RPBE single point on a slab in our DFT code, with a search for lower electronic states, 2 runs (96 to 101 atoms): 137 to 142 s each on 16 vCPUs (Intel Xeon).", "rev-vdW-DF2 force constants of an adsorbate by finite differences in our DFT code (101 atoms): 567 s on 16 vCPUs (AMD EPYC).", "rev-vdW-DF2 relaxation with a molecule's height held in our DFT code, with the learned potential PET-MAD choosing the steps, 2 runs (101 atoms): 616 to 2,014 s each on 16 vCPUs (AMD EPYC, Intel Xeon).", "rev-vdW-DF2 single point on a slab in our DFT code, with a search for lower electronic states (101 atoms): 490 s on 32 vCPUs (Intel Xeon).", "r²SCAN+rVV10 single point on a slab in our DFT code, with a search for lower electronic states (101 atoms): 279 s on 32 vCPUs (AMD EPYC).", "optB88-vdW single point on a slab in our DFT code, with a search for lower electronic states (101 atoms): 198 s on 32 vCPUs (AMD EPYC).", "RPBE single point on a slab in our DFT code, with a search for lower electronic states (101 atoms): 132 s on 32 vCPUs (AMD EPYC)."]}